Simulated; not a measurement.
{"material": "amorphous SiO₂/largely crystalline HfO₂ with an oxide layer of 75% Ca and 25% Ti", "family": "dipole layers between amorphous silica and largely crystalline hafnia", "design": {"dopant": "Ti", "codopant": "Ca", "share": 75}, "added_cations_1e14_per_cm2": {"Ca": 5.44, "Ti": 1.81}, "method": "Learned potentials made this structure. NEP89 quenched the two films, and PET-MAD relaxed them, and then, with every mass set to 25 u, melted the middle of the stack at 5000 K, held it at 3200 K for 4.5 ps, cooled it to 1400 K in 9 ps and then to 100 K, and relaxed it. r²SCAN at 500 eV (PAW, Γ point, dipole correction) then relaxed it for up to 12 steps, towards 0.12 eV/Å. Atoms tagged 0 stayed where the potentials put them, and those tagged 2 moved as one body. The undoped stacks' and crystalline oxides' values were calculated beforehand in the DFT code, with the same PAW files. A threshold shift is the vacuum step of a blank, which is the same stack with a layer of HfO₂, less this stack's.", "check_against_measurements": "This method missed its check: for six elements, differences between mean shifts were 0.32 V off, where 0.25 was allowed and predicting no change gives 0.44. That supports a large change's direction, and not its size. The other quantities are unchecked. No measured shift was compared for Ca. Measured with Ti alone, in other stacks: about +0.25 V for 1 nm of its oxide (Maeng et al., Applied Physics Letters 96, 082905, 2010).", "limits": "There is no silicon channel, gate metal or fixed charge, and the layer was put at the interface by hand. The potentials have no explicit long-range electrostatics. PET-MAD's energies favour large dipoles more than r²SCAN's do, so it probably exaggerates differences between layers. The slab's free faces can set its gap. The melt's height is fixed by an assumed volume for each oxide, which the added thickness mostly repeats.", "note": "This is one small glass. Its step scatters from glass to glass by 0.6 to 1.2 V, depending on the layer, so only the mean of many is a prediction. A state's shares are as the DFT code divides it among the atoms, and another division would give other shares.", "zero_of_the_shifts": "The blank only adds HfO₂ to HfO₂, which should shift nothing, yet its vacuum step lies 0.26 ± 0.05 V from that of the stack with no layer, for an unknown cause. So the zero of these shifts is unsure by about that much, and those from the blank were mostly more negative than the measured ones.", "threshold_shift_of_all_cells_V": {"mean": -0.563, "standard_error": 0.072, "cells": 128, "mean_from_the_stack_with_no_layer": -0.298}, "r2SCAN": {"vacuum_step_hafnia_less_silica_eV": -0.116, "slab_gap_eV": 3.691, "highest_filled_state_shares": {"O": 0.95, "Si": 0.0, "Hf": 0.05, "Ca": 0.0, "Ti": 0.0}, "lowest_empty_state_shares": {"O": 0.27, "Si": 0.01, "Hf": 0.03, "Ca": 0.02, "Ti": 0.67}, "threshold_shift_V": -0.768, "largest_force_left_eV_per_angstrom": 0.061, "dopants": {"Ca": {"effective_coordination_number": 4.89, "oxygen_bond_angstrom": 2.335, "share_of_its_oxygens_on_Si": 0.57, "share_of_its_oxygens_on_Hf": 0.61}, "Ti": {"effective_coordination_number": 3.66, "oxygen_bond_angstrom": 1.804, "share_of_its_oxygens_on_Si": 0.5, "share_of_its_oxygens_on_Hf": 0.38}}, "Si_O_Si_bridges": 41, "oxygens_on_one_Si": 14, "O_O_bonds": 0}, "structure_from_the_learned_potentials": {"cell_angstrom": [10.5, 10.5, 29.0], "elements": "O Si O O O O Si O O O Si O O Si O O Si Si Si O O Si O O O Si Si O Si O O O Si O O Si Si O O Si O Si O Si O O O O Si Si O O Si O O Si O O Si O O O O O O O Si O O O Si O O O Hf O O O O O Hf O O Hf O O Hf O O O Hf O O O Hf O O O Hf O Hf O O O O O O O O O O O Hf O O Hf Hf Hf O O Hf O O Hf Hf Hf Hf Hf Hf Hf O O O Hf Hf Hf O O O O O O Hf O Ca O O Ca O Ti Ca O O Ca Ca O Ti O O O Ca O", "tags": "010010001011001101110100101100110100100110001000000100100001011101101111112212221112112212212112212111222112122222112122222121222111111121111212111111111111111111", "positions_angstrom": [[7.891, 5.193, 6.571], [9.171, 3.028, 9.893], [6.822, 0.282, 8.301], [1.609, 0.13, 8.252], [1.926, 1.361, 10.525], [0.536, 1.276, 6.13], [8.693, 3.921, 7.236], [8.406, 7.182, 8.273], [3.328, 1.564, 15.711], [0.491, 7.145, 8.165], [10.449, 4.981, 11.538], [7.874, 2.053, 10.06], [2.058, 3.404, 5.622], [9.74, 7.282, 9.211], [10.064, 6.128, 10.403], [7.027, 9.36, 10.403], [4.563, 2.6, 8.51], [4.297, 2.89, 15.892], [2.992, 4.173, 10.859], [5.47, 6.841, 14.82], [5.439, 8.671, 8.005], [10.195, 8.87, 11.625], [3.94, 5.146, 5.483], [1.858, 6.798, 5.892], [2.902, 5.567, 10.034], [4.308, 0.776, 6.181], [6.897, 6.13, 14.358], [4.832, 3.033, 17.438], [6.03, 9.64, 9.155], [7.02, 7.79, 6.098], [7.044, 10.361, 13.266], [0.156, 10.441, 11.687], [7.302, 1.797, 8.567], [9.906, 8.65, 10.02], [4.41, 7.724, 5.737], [0.564, 7.515, 6.569], [7.19, 9.25, 12.04], [9.622, 7.086, 5.941], [4.414, 2.258, 5.433], [1.697, 0.39, 11.837], [6.573, 5.413, 12.942], [1.221, 1.483, 9.054], [6.127, 2.892, 8.608], [3.434, 6.524, 6.219], [3.939, 4.345, 12.137], [3.928, 3.719, 7.556], [5.436, 10.142, 5.824], [4.317, 1.161, 7.773], [8.194, 6.815, 6.692], [3.628, 3.622, 5.967], [8.135, 2.38, 7.283], [5.49, 2.859, 14.844], [0.884, 2.815, 6.551], [3.536, 6.479, 7.829], [10.181, 1.87, 9.387], [1.424, 10.497, 6.63], [8.848, 4.271, 8.796], [2.868, 0.084, 5.893], [5.616, 8.594, 6.388], [9.405, 3.733, 11.289], [0.703, 9.109, 6.311], [6.063, 8.22, 12.531], [2.781, 9.666, 11.624], [4.659, 10.152, 9.9], [10.112, 3.799, 6.462], [3.803, 3.01, 9.935], [3.28, 6.923, 9.326], [1.507, 2.741, 8.067], [7.612, 4.95, 15.244], [0.626, 8.028, 12.588], [3.551, 9.08, 10.366], [2.405, 9.579, 16.177], [3.329, 8.412, 19.072], [4.316, 9.59, 14.22], [10.06, 0.594, 22.038], [8.313, 9.977, 21.751], [10.054, 0.937, 19.8], [6.561, 9.655, 23.563], [8.312, 7.254, 21.559], [8.308, 2.004, 21.552], [6.119, 8.821, 14.567], [6.518, 3.239, 19.423], [3.144, 4.072, 15.938], [4.81, 8.508, 23.14], [10.093, 6.385, 19.818], [8.246, 1.001, 17.749], [1.309, 8.51, 23.144], [1.309, 4.731, 21.754], [4.756, 0.369, 18.083], [4.81, 9.978, 21.748], [8.309, 3.255, 23.138], [10.084, 3.549, 19.766], [8.311, 4.729, 21.751], [3.038, 5.991, 19.945], [8.142, 7.285, 19.386], [3.061, 1.962, 23.507], [3.065, 7.214, 23.516], [10.401, 4.954, 15.95], [6.56, 5.843, 22.042], [2.897, 0.796, 19.873], [10.009, 10.302, 17.842], [1.468, 6.097, 17.89], [4.808, 4.73, 21.752], [6.557, 7.215, 23.511], [6.559, 1.963, 23.505], [4.681, 5.837, 17.852], [3.164, 3.306, 19.439], [4.806, 7.255, 21.556], [6.252, 8.303, 18.833], [4.808, 2.004, 21.551], [10.056, 1.961, 23.51], [1.309, 9.979, 21.751], [3.06, 0.594, 22.036], [1.307, 7.257, 21.561], [1.24, 1.028, 17.762], [8.357, 2.368, 19.368], [8.311, 8.507, 23.142], [3.016, 4.691, 17.937], [3.059, 9.656, 23.564], [1.306, 2.006, 21.554], [4.808, 3.255, 23.137], [10.062, 9.654, 23.567], [10.057, 7.212, 23.52], [1.485, 7.325, 19.436], [10.059, 5.845, 22.045], [1.246, 2.282, 19.447], [1.308, 3.257, 23.14], [6.562, 0.592, 22.036], [3.059, 5.845, 22.044], [6.716, 10.115, 18.153], [0.928, 9.033, 18.586], [1.207, 3.577, 17.836], [6.601, 0.748, 19.892], [10.062, 4.9, 18.093], [4.822, 7.023, 19.417], [4.874, 2.087, 19.355], [6.559, 4.403, 23.565], [6.581, 6.052, 19.958], [8.598, 9.093, 18.67], [8.455, 6.196, 17.823], [7.838, 7.467, 14.534], [10.059, 4.402, 23.567], [2.804, 10.119, 18.131], [3.058, 4.403, 23.567], [8.158, 0.964, 15.24], [9.56, 2.711, 14.642], [8.715, 8.762, 12.288], [1.158, 2.711, 15.795], [8.637, 3.541, 17.722], [9.357, 4.462, 14.63], [4.602, 6.517, 12.589], [2.503, 8.374, 9.309], [1.982, 0.871, 13.354], [9.992, 8.078, 14.535], [6.685, 4.652, 17.516], [1.39, 4.177, 11.298], [2.961, 0.027, 14.78], [4.35, 7.592, 10.476], [10.138, 5.322, 13.098], [9.794, 9.995, 15.907], [5.829, 3.355, 12.773], [6.664, 9.9, 16.141]]}, "structure_after_r2SCAN": {"cell_angstrom": [10.5, 10.5, 29.0], "elements": "O Si O O O O Si O O O Si O O Si O O Si Si Si O O Si O O O Si Si O Si O O O Si O O Si Si O O Si O Si O Si O O O O Si Si O O Si O O Si O O Si O O O O O O O Si O O O Si O O O Hf O O O O O Hf O O Hf O O Hf O O O Hf O O O Hf O O O Hf O Hf O O O O O O O O O O O Hf O O Hf Hf Hf O O Hf O O Hf Hf Hf Hf Hf Hf Hf O O O Hf Hf Hf O O O O O O Hf O Ca O O Ca O Ti Ca O O Ca Ca O Ti O O O Ca O", "tags": "010010001011001101110100101100110100100110001000000100100001011101101111112212221112112212212112212111222112122222112122222121222111111121111212111111111111111111", "positions_angstrom": [[7.891, 5.193, 6.571], [9.166, 3.022, 9.889], [6.822, 0.282, 8.301], [1.609, 0.13, 8.252], [1.908, 1.376, 10.528], [0.536, 1.276, 6.13], [8.693, 3.921, 7.236], [8.406, 7.182, 8.273], [3.603, 1.187, 15.532], [0.491, 7.145, 8.165], [10.433, 4.976, 11.478], [7.865, 2.05, 10.062], [2.058, 3.404, 5.622], [9.74, 7.282, 9.211], [10.033, 6.122, 10.367], [7.108, 9.252, 10.28], [4.563, 2.6, 8.51], [4.517, 2.576, 15.549], [2.938, 4.173, 10.811], [5.576, 6.623, 14.67], [5.439, 8.671, 8.005], [10.302, 8.804, 11.554], [3.94, 5.146, 5.483], [1.858, 6.798, 5.892], [2.815, 5.56, 9.976], [4.308, 0.776, 6.181], [6.971, 5.892, 14.142], [5.147, 2.778, 17.04], [6.03, 9.64, 9.155], [7.02, 7.79, 6.098], [7.175, 10.14, 13.078], [0.161, 10.396, 11.718], [7.302, 1.797, 8.567], [10.01, 8.678, 9.938], [4.41, 7.724, 5.737], [0.564, 7.515, 6.569], [7.319, 9.024, 11.89], [9.622, 7.086, 5.941], [4.414, 2.258, 5.433], [1.684, 0.408, 11.838], [6.577, 5.237, 12.718], [1.221, 1.483, 9.054], [6.127, 2.892, 8.608], [3.434, 6.524, 6.219], [3.865, 4.343, 12.086], [3.928, 3.719, 7.556], [5.436, 10.142, 5.824], [4.317, 1.161, 7.773], [8.194, 6.815, 6.692], [3.628, 3.622, 5.967], [8.135, 2.38, 7.283], [5.576, 2.535, 14.37], [0.884, 2.815, 6.551], [3.536, 6.479, 7.829], [10.173, 1.864, 9.377], [1.424, 10.497, 6.63], [8.848, 4.271, 8.796], [2.868, 0.084, 5.893], [5.616, 8.594, 6.388], [9.368, 3.735, 11.283], [0.703, 9.109, 6.311], [6.212, 7.971, 12.341], [2.786, 9.704, 11.614], [4.694, 10.136, 9.949], [10.112, 3.799, 6.462], [3.802, 3.0, 9.925], [3.238, 6.929, 9.318], [1.507, 2.741, 8.067], [7.674, 4.679, 14.989], [0.804, 7.937, 12.413], [3.554, 9.07, 10.379], [2.551, 9.258, 15.861], [3.536, 8.18, 18.687], [4.422, 9.231, 13.919], [10.267, 0.372, 21.652], [8.52, 9.756, 21.366], [10.263, 0.713, 19.426], [6.768, 9.434, 23.177], [8.518, 7.033, 21.173], [8.515, 1.783, 21.166], [6.267, 8.59, 14.374], [6.732, 3.008, 19.093], [3.336, 3.732, 15.578], [5.017, 8.287, 22.754], [10.302, 6.152, 19.444], [8.483, 0.779, 17.375], [1.516, 8.288, 22.758], [1.516, 4.51, 21.368], [4.969, 0.115, 17.782], [5.016, 9.757, 21.363], [8.516, 3.034, 22.752], [10.296, 3.323, 19.416], [8.518, 4.508, 21.366], [3.24, 5.754, 19.557], [8.342, 7.066, 19.015], [3.268, 1.741, 23.122], [3.272, 6.993, 23.13], [10.558, 4.814, 15.65], [6.767, 5.622, 21.657], [3.074, 0.575, 19.494], [10.221, 10.06, 17.485], [1.669, 5.89, 17.509], [5.015, 4.509, 21.367], [6.764, 6.994, 23.125], [6.766, 1.742, 23.12], [4.854, 5.609, 17.468], [3.38, 3.066, 19.006], [5.013, 7.034, 21.17], [6.462, 8.05, 18.417], [5.015, 1.783, 21.166], [10.263, 1.74, 23.125], [1.516, 9.758, 21.365], [3.266, 0.372, 21.651], [1.514, 7.036, 21.176], [1.43, 0.805, 17.367], [8.572, 2.137, 19.002], [8.518, 8.286, 22.756], [3.189, 4.471, 17.544], [3.266, 9.434, 23.178], [1.513, 1.785, 21.168], [5.015, 3.034, 22.752], [10.268, 9.433, 23.181], [10.264, 6.991, 23.134], [1.698, 7.105, 19.064], [10.266, 5.624, 21.66], [1.443, 2.054, 19.062], [1.515, 3.036, 22.754], [6.769, 0.371, 21.65], [3.266, 5.624, 21.659], [6.95, 9.888, 17.834], [1.145, 8.828, 18.264], [1.384, 3.358, 17.451], [6.837, 0.535, 19.524], [10.263, 4.684, 17.773], [5.02, 6.792, 19.03], [5.097, 1.864, 18.975], [6.766, 4.182, 23.18], [6.782, 5.816, 19.556], [8.804, 8.884, 18.35], [8.678, 6.007, 17.444], [7.935, 7.209, 14.339], [10.266, 4.181, 23.182], [3.016, 9.904, 17.789], [3.265, 4.182, 23.182], [8.386, 0.701, 14.895], [9.76, 2.51, 14.372], [8.827, 8.49, 12.135], [1.376, 2.41, 15.4], [8.831, 3.341, 17.375], [9.444, 4.242, 14.446], [4.587, 6.435, 12.579], [2.511, 8.408, 9.287], [2.012, 0.894, 13.338], [10.153, 7.631, 14.364], [6.873, 4.457, 17.268], [1.334, 4.121, 11.204], [3.118, -0.266, 14.524], [4.3, 7.562, 10.483], [10.166, 5.352, 13.022], [9.969, 9.662, 15.573], [5.811, 3.229, 12.366], [6.83, 9.745, 15.842]]}, "run_times": ["melt and quench of 2 cells with the learned potential PET-MAD, 64 runs (162 atoms): 3,599 to 6,695 s each on 4 vCPUs (AMD EPYC, Intel Xeon).", "r²SCAN relaxation, 128 runs (162 atoms): 122 to 796 s each on 16 vCPUs (AMD EPYC, Intel Xeon).", "HSE06 single point, 4 runs (162 atoms): 448 to 781 s each on 16 vCPUs (AMD EPYC, Intel Xeon)."]}